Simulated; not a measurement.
{"formula": "BaCr(PO4)2", "space_group": "C2/m", "property": "band gap", "method": {"name": "HSE06, without phonons or spin–orbit coupling", "program": "dft", "known_error": "In our tests on 44 magnetic insulators of 3d metals, HSE06 missed the measured gap, mostly an edge of absorption, by 0.7 eV on average, and was usually too wide."}, "notes": ["The least direct gap is taken within one spin.", "HSE06's band edges were sought on its k-mesh, at points where the ground state's bands lie at or near their edges, and where its own levels pointed to a narrower gap. So a place that symmetry doesn't fix is usually taken from those bands, and is only rough.", "HSE06 can hold up moments and open a false gap in a compound that is really a metal, as many with one d electron or a mixed valence are.", "Coordinates of k are in the reciprocal axes of the conventional cell.", "The remaining notes are on the crystal's structure and ground state.", "r²SCAN+U can choose the wrong magnetic order, or give one to a crystal that really has none."], "caution": "The crystal's structure or ground state is in some doubt; see the notes after the results.", "structure": {"cell": {"a": 7.968, "b": 5.172, "c": 7.744, "beta": 95.67}, "sites": [["Ba", "2a", 0, 0, 0], ["Cr", "2c", 0, 0, 0.5], ["P", "4i", 0.373, 0, 0.7012], ["O", "4i", 0.2302, 0, 0.5504], ["O", "4i", 0.3167, 0, 0.8822], ["O", "8j", 0.0194, 0.2556, 0.3201]], "relaxed_in": "r²SCAN+U (U = 1 eV on Cr)", "starting_structure": "a calculated one, made by putting other elements into a structure from the Materials Project or the Crystallography Open Database and relaxing it with the learned potential PET-OMat"}, "values": {"band_gap_eV": 1.83, "gap_type": "indirect", "valence_top_at": "near k = (0.04, 0.47, 0.5)", "conduction_bottom_at": "Γ", "least_direct_gap_eV": 1.92, "least_direct_gap_at": "zone-boundary point k = (0, 0, 0.5)", "sizes_of_the_largest_moments_within_atomic_spheres_μB": {"Cr": 1.72}}, "ground_state": {"method": "r²SCAN+U", "program": "dft", "energy_above_hull_meV_per_atom": 7, "band_gap_eV": 0.18, "magnetic_order": "ferromagnetic", "kind_of_order_is_decided_in_this_method": false}, "notes_on_the_results": {"notes": ["Both edges belong to the majority spin.", "The remaining notes are on the crystal's structure and ground state.", "The magnetic order is undecided, since the lowest states are too close to rank with confidence."]}, "run_times": {"this_property": ["HSE06 single point with band energies, 2 runs (12 atoms, 48 k-points, bands at 5 k-points, spin-polarised): 22 s each on 16 vCPUs (AMD EPYC)."]}}